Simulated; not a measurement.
{"series": "Ions by the loss of Cp from HfCp(OMe)ₙ, in the gas", "what_changes": "the number of OMe ligands, n", "about": "These values are gathered from the members' own records, and the series may have further members that aren't given here. A pair of members is compared in the methods that have both. The methods disagree on it if two put it in opposite orders, each by more than any stated margin, and it's otherwise too close to tell if one is within that margin. Signs are counted likewise. A percentage is null where the mean size is within the margin. Agreement between methods doesn't show that they're right.", "quantities": [{"quantity": "the threshold at 0 K of dissociative attachment, with the electron on what is lost, in eV", "methods_and_checks": ["A threshold is the least energy that an electron has to bring for the parts at rest, with no barrier or resonance calculated, and a negative one means that the step gives out energy. Single points in PySCF, in a triple-zeta basis with diffuse functions (quadruple zeta for CCSD(T)), on ωB97X-D3(BJ) structures, with a shared spin–orbit shift and, unless the value is vertical, zero-point energy. A member may never have been made. Each ion has the lowest form that any start reached. Other isomers weren't searched for, and may lie lower. Thresholds of attachment aren't checked against measurements."], "members": [{"member": "e⁻ + HfCp → Hf + Cp⁻", "note": "In the reference determinant of CCSD(T), HfCp is a mixture of spins (⟨S²⟩ is 0.97, against 0.75 for a pure doublet), which makes CCSD(T) and B2GP-PLYP-D3(BJ) less sure. One determinant may give only part of the spin–orbit lowering of the free Hf, so thresholds that produce it may be too high.", "ωB97M-V": 2.42, "PBE0-D3(BJ)": 2.54, "r²SCAN-D4": 2.57, "B2GP-PLYP-D3(BJ)": 2.48, "CCSD(T)": 2.56}, {"member": "e⁻ + HfCp(OMe) → Hf(OMe) + Cp⁻", "note": "In ωB97M-V, HfCp(OMe) is a mixture of spins (⟨S²⟩ is 0.26, against 0.00 for a pure singlet), and no energy is corrected for that.", "ωB97M-V": 2.53, "PBE0-D3(BJ)": 2.56, "r²SCAN-D4": 2.6, "B2GP-PLYP-D3(BJ)": 2.56, "CCSD(T)": 2.47}, {"member": "e⁻ + HfCp(OMe)2 → Hf(OMe)2 + Cp⁻", "ωB97M-V": 2.3, "PBE0-D3(BJ)": 2.52, "r²SCAN-D4": 2.82, "B2GP-PLYP-D3(BJ)": 2.39}, {"member": "e⁻ + HfCp(OMe)3 → Hf(OMe)3 + Cp⁻", "ωB97M-V": 2.44, "PBE0-D3(BJ)": 2.32, "r²SCAN-D4": 2.28, "B2GP-PLYP-D3(BJ)": 2.45}], "agreement": {"margin": 0.05, "all methods": {"on_each_member's_sign": {"agree": 4, "disagree": 0}, "on_each_pair's_order": {"agree": 1, "disagree": 4, "too_close_to_tell": 1}}, "PBE0-D3(BJ) against ωB97M-V": {"on_each_member's_sign": {"agree": 4, "disagree": 0}, "on_each_pair's_order": {"agree": 1, "disagree": 1, "too_close_to_tell": 4}, "mean_difference": 0.0625, "mean_absolute_difference_as_percent_of_the_mean_size": 5.1, "mean_absolute_difference_in_changes_between_members_as_percent_of_their_mean_size": 156.3}, "r²SCAN-D4 against ωB97M-V": {"on_each_member's_sign": {"agree": 4, "disagree": 0}, "on_each_pair's_order": {"agree": 1, "disagree": 3, "too_close_to_tell": 2}, "mean_difference": 0.145, "mean_absolute_difference_as_percent_of_the_mean_size": 9.3, "mean_absolute_difference_in_changes_between_members_as_percent_of_their_mean_size": 298.6}, "B2GP-PLYP-D3(BJ) against ωB97M-V": {"on_each_member's_sign": {"agree": 4, "disagree": 0}, "on_each_pair's_order": {"agree": 5, "disagree": 0, "too_close_to_tell": 1}, "mean_difference": 0.0475, "mean_absolute_difference_as_percent_of_the_mean_size": 2.0, "mean_absolute_difference_in_changes_between_members_as_percent_of_their_mean_size": 38.0}, "CCSD(T) against ωB97M-V": {"on_each_member's_sign": {"agree": 2, "disagree": 0}, "on_each_pair's_order": {"agree": 0, "disagree": 1}, "mean_difference": 0.04, "mean_absolute_difference_as_percent_of_the_mean_size": 4.0, "mean_absolute_difference_in_changes_between_members_as_percent_of_their_mean_size": 181.8}}}, {"quantity": "the threshold at 0 K of dissociative ionisation, in eV", "methods_and_checks": ["A threshold is the least energy that an electron has to bring for the parts at rest, with no barrier or resonance calculated, and a negative one means that the step gives out energy. Single points in PySCF, in a triple-zeta basis with diffuse functions (quadruple zeta for CCSD(T)), on ωB97X-D3(BJ) structures, with a shared spin–orbit shift and, unless the value is vertical, zero-point energy. A member may never have been made. Each ion has the lowest form that any start reached. Other isomers weren't searched for, and may lie lower. The check that follows covers only the members that are marked as within it. On 16 measured thresholds of dissociative ionisation (of halomethanes, three hydrides and three carbonyls), ωB97M-V is off by a mean of 0.25 eV (2.1%), which passes the limit of 3% that was set beforehand, as do its trends."], "members": [{"member": "e⁻ + HfCp → Hf⁺ + Cp + 2 e⁻", "note": "In the reference determinant of CCSD(T), HfCp is a mixture of spins (⟨S²⟩ is 0.97, against 0.75 for a pure doublet), which makes CCSD(T) and B2GP-PLYP-D3(BJ) less sure. In ωB97M-V, Hf⁺ is a mixture of spins (⟨S²⟩ is 0.91, against 0.75 for a pure doublet), and no energy is corrected for that. Its own record has more doubts.", "ωB97M-V": 10.66, "PBE0-D3(BJ)": 10.84, "r²SCAN-D4": 10.8, "B2GP-PLYP-D3(BJ)": 10.81, "CCSD(T)": 10.8}, {"member": "e⁻ + HfCp(OMe) → Hf(OMe)⁺ + Cp + 2 e⁻", "note": "In ωB97M-V, HfCp(OMe) is a mixture of spins (⟨S²⟩ is 0.26, against 0.00 for a pure singlet), and no energy is corrected for that. In the reference determinant of CCSD(T), Hf(OMe)⁺ is a mixture of spins (⟨S²⟩ is 0.44, against 0.00 for a pure singlet), which makes CCSD(T) less sure.", "ωB97M-V": 10.42, "PBE0-D3(BJ)": 10.43, "r²SCAN-D4": 10.39, "B2GP-PLYP-D3(BJ)": 10.43, "CCSD(T)": 10.43}, {"member": "e⁻ + HfCp(OMe)2 → Hf(OMe)2⁺ + Cp + 2 e⁻", "ωB97M-V": 10.41, "PBE0-D3(BJ)": 10.26, "r²SCAN-D4": 10.25, "B2GP-PLYP-D3(BJ)": 10.38}, {"member": "e⁻ + HfCp(OMe)3 → Hf(OMe)3⁺ + Cp + 2 e⁻", "ωB97M-V": 10.16, "PBE0-D3(BJ)": 10.03, "r²SCAN-D4": 9.96, "B2GP-PLYP-D3(BJ)": 10.19}], "agreement": {"margin": 0.05, "all methods": {"on_each_member's_sign": {"agree": 4, "disagree": 0}, "on_each_pair's_order": {"agree": 5, "disagree": 0, "too_close_to_tell": 1}}, "PBE0-D3(BJ) against ωB97M-V": {"on_each_member's_sign": {"agree": 4, "disagree": 0}, "on_each_pair's_order": {"agree": 5, "disagree": 0, "too_close_to_tell": 1}, "mean_difference": -0.0225, "mean_absolute_difference_as_percent_of_the_mean_size": 1.1, "mean_absolute_difference_in_changes_between_members_as_percent_of_their_mean_size": 74.8}, "r²SCAN-D4 against ωB97M-V": {"on_each_member's_sign": {"agree": 4, "disagree": 0}, "on_each_pair's_order": {"agree": 5, "disagree": 0, "too_close_to_tell": 1}, "mean_difference": -0.0625, "mean_absolute_difference_as_percent_of_the_mean_size": 1.3, "mean_absolute_difference_in_changes_between_members_as_percent_of_their_mean_size": 76.2}, "B2GP-PLYP-D3(BJ) against ωB97M-V": {"on_each_member's_sign": {"agree": 4, "disagree": 0}, "on_each_pair's_order": {"agree": 5, "disagree": 0, "too_close_to_tell": 1}, "mean_difference": 0.04, "mean_absolute_difference_as_percent_of_the_mean_size": 0.5, "mean_absolute_difference_in_changes_between_members_as_percent_of_their_mean_size": 37.1}, "CCSD(T) against ωB97M-V": {"on_each_member's_sign": {"agree": 2, "disagree": 0}, "on_each_pair's_order": {"agree": 1, "disagree": 0}, "mean_difference": 0.075, "mean_absolute_difference_as_percent_of_the_mean_size": 0.7, "mean_absolute_difference_in_changes_between_members_as_percent_of_their_mean_size": 54.2}}}, {"quantity": "the threshold at 0 K of dissociative attachment, with the electron on what remains, in eV", "methods_and_checks": ["A threshold is the least energy that an electron has to bring for the parts at rest, with no barrier or resonance calculated, and a negative one means that the step gives out energy. Single points in PySCF, in a triple-zeta basis with diffuse functions (quadruple zeta for CCSD(T)), on ωB97X-D3(BJ) structures, with a shared spin–orbit shift and, unless the value is vertical, zero-point energy. A member may never have been made. Each ion has the lowest form that any start reached. Other isomers weren't searched for, and may lie lower. Thresholds of attachment aren't checked against measurements."], "members": [{"member": "e⁻ + HfCp(OMe)2 → Hf(OMe)2⁻ + Cp", "ωB97M-V": 3.98, "PBE0-D3(BJ)": 3.99, "r²SCAN-D4": 4.02, "B2GP-PLYP-D3(BJ)": 4.13}, {"member": "e⁻ + HfCp(OMe)3 → Hf(OMe)3⁻ + Cp", "ωB97M-V": 3.89, "PBE0-D3(BJ)": 3.77, "r²SCAN-D4": 3.75, "B2GP-PLYP-D3(BJ)": 3.92}], "agreement": {"margin": 0.05, "all methods": {"on_each_member's_sign": {"agree": 2, "disagree": 0}, "on_each_pair's_order": {"agree": 1, "disagree": 0}}, "PBE0-D3(BJ) against ωB97M-V": {"on_each_member's_sign": {"agree": 2, "disagree": 0}, "on_each_pair's_order": {"agree": 1, "disagree": 0}, "mean_difference": -0.055, "mean_absolute_difference_as_percent_of_the_mean_size": 1.7, "mean_absolute_difference_in_changes_between_members_as_percent_of_their_mean_size": 144.4}, "r²SCAN-D4 against ωB97M-V": {"on_each_member's_sign": {"agree": 2, "disagree": 0}, "on_each_pair's_order": {"agree": 1, "disagree": 0}, "mean_difference": -0.05, "mean_absolute_difference_as_percent_of_the_mean_size": 2.3, "mean_absolute_difference_in_changes_between_members_as_percent_of_their_mean_size": 200.0}, "B2GP-PLYP-D3(BJ) against ωB97M-V": {"on_each_member's_sign": {"agree": 2, "disagree": 0}, "on_each_pair's_order": {"agree": 1, "disagree": 0}, "mean_difference": 0.09, "mean_absolute_difference_as_percent_of_the_mean_size": 2.3, "mean_absolute_difference_in_changes_between_members_as_percent_of_their_mean_size": 133.3}}}]}